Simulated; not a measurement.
{"formula": "YNiGa5", "space_group": "P4/mmm", "property": "electric field gradients and quadrupole couplings", "method": {"name": "r²SCAN", "program": "our DFT code", "known_error": "In our tests on 74 crystals, 83 quadrupole couplings of various elements lay typically 10% from the measured ones, and within 25% four times in five, though small ones can be far off."}, "notes": ["The gradients are for atoms at rest. Vzz is the tensor's principal value of largest size. A coupling is the size of eQVzz/h, for the isotope's tabulated quadrupole moment Q (Stone, IAEA, INDC(NDS)-0833, 2021). A site's number counts its element's sites in the structure's order.", "The gradient at Ni is less sure than the known error says. In our repeats of gradients over 0.3 × 10²¹ V/m² that passed our other checks, our DFT code's and VASP's sizes differed by over a quarter at 17 of 48 sites of Ni and 12 of 44 of Ir, against 4% of all others."], "caution": "Some of these results are doubtful; see the notes after them.", "structure": {"cell": {"a": 4.224, "c": 6.738}, "sites": [["Y", "1a", 0, 0, 0], ["Ni", "1b", 0, 0, 0.5], ["Ga", "1c", 0.5, 0.5, 0], ["Ga", "4i", 0, 0.5, 0.3088]], "relaxed_in": "r²SCAN", "starting_structure": "a calculated one from the Open Quantum Materials Database"}, "values": {"sites": {"Y": {"Vzz_1e21_V_per_m2": -0.28, "asymmetry": 0.0}, "Ni": {"Vzz_1e21_V_per_m2": -1.12, "asymmetry": 0.0, "isotope": "61Ni", "quadrupole_coupling_size_MHz": 4.4, "highest_NQR_line_MHz": 2.2}, "Ga1": {"Vzz_1e21_V_per_m2": 5.68, "asymmetry": 0.0, "Vzz_axis": "along c", "isotope": "69Ga", "quadrupole_coupling_size_MHz": 23.5, "highest_NQR_line_MHz": 11.7}, "Ga2": {"Vzz_1e21_V_per_m2": 11.6, "asymmetry": 0.26, "Vzz_axis": "at right angles to c", "isotope": "69Ga", "quadrupole_coupling_size_MHz": 48.1, "highest_NQR_line_MHz": 24.3}}}, "ground_state": {"method": "r²SCAN", "program": "our DFT code", "energy_above_hull_meV_per_atom": 23, "magnetic_order": "none"}, "notes_on_the_results": {"notes": ["By Löwdin's projections, Ga1's p orbital along the axis of Vzz holds 0.61 electrons, and the two across it 0.73 each on average; Ga2's p orbital along the axis of Vzz holds 0.53 electrons, and the two across it 0.78 each on average. These counts move charge from anions to cations, so they compare only between sites with like neighbours, and to about 0.03 electron. In our tests such counts followed large changes of a gradient, but not always those of about 10%.", "At Y and Ni, a coarser mesh of k-points may change the gradient by up to a quarter, or by 0.04 × 10²¹ V/m² where it is small."]}, "run_times": {"this_property": ["Our DFT code, r²SCAN single point with electric field gradients (7 atoms, 3,136 k-points): 12 s on 16 vCPUs (AMD EPYC).", "Our DFT code, r²SCAN single point with electric field gradients (7 atoms, 1,536 k-points): 26 s on 4 vCPUs (AMD EPYC).", "Our DFT code, r²SCAN single point (7 atoms, 720 k-points): 20 s on 4 vCPUs (AMD EPYC).", "Together these used 6.3 vCPU-minutes."]}}